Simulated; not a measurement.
{"formula": "ZnSb2O(PO4)2", "space_group": "P2_12_12_1", "property": "electric field gradients and quadrupole couplings", "method": {"name": "r²SCAN", "program": "dft", "known_error": "In our tests on 74 crystals, 83 quadrupole couplings of various elements lay typically 10% from the measured ones, and within 25% four times in five, though small ones can be far off."}, "notes": ["The gradients are for atoms at rest. Vzz is the tensor's principal value of largest size. A coupling is the size of eQVzz/h, for the isotope's tabulated quadrupole moment Q (Stone, IAEA, INDC(NDS)-0833, 2021). A site's number counts its element's sites in the structure's order.", "Spin–orbit coupling is left out, which can move the gradients at and beside Sb. In our tests it moved some heavy elements' by next to nothing, and Bi's in Bi₂Se₃ by over half.", "The remaining notes are on the crystal's structure and ground state.", "The gap in r²SCAN is typically 20 to 30% too narrow, by our tests."], "caution": "Some of these results are doubtful; see the notes after them.", "structure": {"cell": {"a": 6.509, "b": 6.843, "c": 18.479}, "sites": [["Zn", "4a", 0.0952, 0.0378, 0.0228], ["Sb", "4a", 0.0327, 0.6833, 0.1482], ["Sb", "4a", -0.0768, 0.455, 0.8318], ["P", "4a", 0.1161, 0.49, -0.0034], ["P", "4a", 0.0262, 0.9312, 0.8417], ["O", "4a", 0.0757, 0.7093, 0.8331], ["O", "4a", 0.1138, 0.3189, 0.0486], ["O", "4a", 0.1088, 0.6845, 0.0437], ["O", "4a", 0.0898, 0.0037, 0.9152], ["O", "4a", -0.1429, 0.4483, 0.3485], ["O", "4a", 0.2075, 0.4579, 0.6753], ["O", "4a", 0.0851, -0.0059, 0.5492], ["O", "4a", 0.3591, -0.0376, 0.2808], ["O", "4a", 0.3023, 0.5034, 0.9475]], "relaxed_in": "r²SCAN", "starting_structure": "a calculated one from the Materials Project"}, "values": {"sites": {"Zn": {"Vzz_1e21_V_per_m2": 4.48, "asymmetry": 0.41, "isotope": "67Zn", "quadrupole_coupling_size_MHz": 13.2, "highest_NQR_line_MHz": 3.84}, "Sb1": {"Vzz_1e21_V_per_m2": -41.0, "asymmetry": 0.32, "Vzz_axis": "at 48° to its shortest bond (to O)", "isotope": "121Sb", "quadrupole_coupling_size_MHz": 538, "highest_NQR_line_MHz": 158}, "Sb2": {"Vzz_1e21_V_per_m2": -39.3, "asymmetry": 0.07, "Vzz_axis": "at 40° to its shortest bond (to O)", "isotope": "121Sb", "quadrupole_coupling_size_MHz": 515, "highest_NQR_line_MHz": 154}, "P1": {"Vzz_1e21_V_per_m2": 3.6, "asymmetry": 0.83}, "P2": {"Vzz_1e21_V_per_m2": -3.18, "asymmetry": 0.73}, "O1": {"Vzz_1e21_V_per_m2": 11.9, "asymmetry": 0.5, "isotope": "17O", "quadrupole_coupling_size_MHz": 7.36, "highest_NQR_line_MHz": 2.12}, "O2": {"Vzz_1e21_V_per_m2": 8.82, "asymmetry": 0.57, "isotope": "17O", "quadrupole_coupling_size_MHz": 5.46, "highest_NQR_line_MHz": 1.55}, "O3": {"Vzz_1e21_V_per_m2": 9.73, "asymmetry": 0.9, "isotope": "17O", "quadrupole_coupling_size_MHz": 6.02, "highest_NQR_line_MHz": 1.62}, "O4": {"Vzz_1e21_V_per_m2": 10.6, "asymmetry": 0.1, "isotope": "17O", "quadrupole_coupling_size_MHz": 6.58, "highest_NQR_line_MHz": 1.97}, "O5": {"Vzz_1e21_V_per_m2": 10.0, "asymmetry": 0.63, "isotope": "17O", "quadrupole_coupling_size_MHz": 6.21, "highest_NQR_line_MHz": 1.75}, "O6": {"Vzz_1e21_V_per_m2": 11.0, "asymmetry": 0.36, "isotope": "17O", "quadrupole_coupling_size_MHz": 6.79, "highest_NQR_line_MHz": 1.99}, "O7": {"Vzz_1e21_V_per_m2": 8.79, "asymmetry": 1.0, "isotope": "17O", "quadrupole_coupling_size_MHz": 5.44, "highest_NQR_line_MHz": 1.44}, "O8": {"Vzz_1e21_V_per_m2": 9.07, "asymmetry": 0.49, "isotope": "17O", "quadrupole_coupling_size_MHz": 5.62, "highest_NQR_line_MHz": 1.61}, "O9": {"Vzz_1e21_V_per_m2": 9.11, "asymmetry": 0.38, "isotope": "17O", "quadrupole_coupling_size_MHz": 5.64, "highest_NQR_line_MHz": 1.65}}}, "ground_state": {"method": "r²SCAN", "program": "dft", "energy_above_hull_meV_per_atom": 43, "magnetic_order": "none"}, "notes_on_the_results": {"notes": ["By Löwdin's projections, Sb1's p orbital along the axis of Vzz holds 0.82 electrons, and the two across it 0.46 each on average; Sb2's p orbital along the axis of Vzz holds 0.81 electrons, and the two across it 0.47 each on average. These counts move charge from anions to cations, so they compare only between sites with like neighbours, and to about 0.03 electron. In our tests such counts followed large changes of a gradient, but not always those of about 10%.", "Where the asymmetry is near 1, Vzz's sign and axis say little.", "The remaining notes are on the crystal's structure and ground state.", "The crystal's relaxation moved far from the starting structure."]}, "run_times": {"this_property": ["r²SCAN single point with electric field gradients (56 atoms, 50 k-points): 89 s on 16 vCPUs (Intel Xeon).", "r²SCAN single point (56 atoms, 50 k-points): 50 s on 16 vCPUs (AMD EPYC).", "Together these used 37 vCPU-minutes."]}}